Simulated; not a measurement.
{"material": "amorphous Al₀.₈Lu₀.₂O₁.₅ on 4H-SiC", "family": "amorphous insulators on GaN and silicon carbide", "design": {"channel": "4H-SiC", "host": "Al", "guest": "Lu", "share": 0.2, "nitrogen": 0}, "what": "one periodic stack of amorphous Al₀.₈Lu₀.₂O₁.₅ and 4H-SiC(0001), with two interfaces", "formula": "Al35Lu9C120H24O78Si120", "method": "Quenched from the melt with the learned potential PET-MAD, and partly relaxed in r²SCAN with the channel's inner planes held. The barriers use this stack's line-up, HSE06 edges for the channel, and dielectric-dependent PBE0 edges for the vibrating glass. The channel is two mirrored halves, whose backs are capped with hydrogen and face each other across a gap.", "check_against_measurements": {"summary": "Barriers for holes were compared with 18 photoemission values from three groups, mostly of simple oxides on GaN. A change of insulator within one group's values was 0.63 eV off, against 1.03 eV for predicting no change, but among the metal oxides alone it was hardly better than predicting no change. Barriers for electrons failed the same check (1.6 eV off, no better than no change), and oxynitrides, the interface's own dipole and the other properties are unchecked.", "properties": {"barrier for holes": {"bar": "missed, with an error in a change of 0.63 eV, where 0.5 was allowed and predicting no change gives 1.03", "least_change_taken_as_resolved": "0.65 eV"}}, "failed": {"barrier for electrons": "an error in a change of 1.63 eV, against a bar of 0.50 and 1.60 for predicting no change"}}, "known_limit": "Against 12 measured cases on GaN and SiC, ten of this method's conduction edges were within about 0.8 eV, as often high as low. MgO's was about 3 eV too low, and that of an oxide of Al and Ti 1.5 eV too high. So a change in the barrier for electrons between insulators was no better than predicting none.", "caveats": ["By our own rule, a cell is partly crystallised if its cations' strongest Bragg peak is over half a perfect crystal's. Glassy ones have 0.15 to 0.4 of it, and some lie between.", "The hybrid's gaps of these glasses can miss those of real films by about 2 eV either way. Silica's is 9.9 eV against a measured 8.9 (Afanas'ev and Stesmans, 2000), and MgO's barriers on GaN are 2.3 eV for holes and 0.1 for electrons, against a measured 1.2 and 2.8 (Supardan and colleagues, 2019)."], "against_photoemission": "This very pair wasn't compared. In the check's Al₂O₃ on 4H-SiC, the insulator's conduction edge over the channel's valence edge is 0.82 eV below one group's measured value, and the barrier for holes is 0.71 eV above one group's measured value. This design may miss by another amount.", "quench_ps": 13.8, "partly_crystallised": false, "strongest_bragg_peak_of_the_cations": 0.255, "barriers_ev": {"electrons": 1.48, "holes": 2.279}, "r2scan_gap_at_one_k_point_ev": 2.613, "largest_force_left_ev_angstrom": 0.057, "structure_from_learned_potential": {"lattice_angstrom": [[9.228, 5.328, 0.0], [-9.228, 5.328, 0.0], [0.0, 0.0, 44.867]], "sites_fractional": [["Si", 0.9968, 0.5026, 0.6101], ["Si", 0.1677, 0.8362, 0.609], ["Si", 0.0008, 0.0064, 0.6124], ["Si", 0.1667, 0.3368, 0.6109], ["Si", 0.3313, 0.6687, 0.6113], ["Si", 0.3296, 0.1667, 0.6116], ["Si", 0.5045, 0.5055, 0.612], ["Si", 0.6676, 0.8371, 0.6104], ["Si", 0.4975, 0.0011, 0.6101], ["Si", 0.6627, 0.3362, 0.6108], ["Si", 0.8285, 0.6655, 0.6078], ["Si", 0.8361, 0.1802, 0.6106], ["C", 0.1663, 0.668, 0.5966], ["C", 0.3328, 0.003, 0.5961], ["C", 0.1655, 0.1693, 0.5974], ["C", 0.3357, 0.5044, 0.5983], ["C", 0.4982, 0.8339, 0.5973], ["C", 0.4967, 0.3354, 0.5975], ["C", 0.665, 0.6707, 0.5957], ["C", 0.8343, 0.0074, 0.5982], ["C", 0.6646, 0.1697, 0.5974], ["C", 0.8301, 0.4991, 0.5956], ["C", 0.9991, 0.8371, 0.5976], ["C", 0.0023, 0.3393, 0.5961], ["Si", 0.1669, 0.6666, 0.5544], ["Si", 0.3334, 0.0008, 0.5543], ["Si", 0.1663, 0.1669, 0.555], ["Si", 0.3341, 0.501, 0.5551], ["Si", 0.4992, 0.8328, 0.5547], ["Si", 0.4993, 0.3337, 0.555], ["Si", 0.6657, 0.667, 0.5541], ["Si", 0.8339, 0.0017, 0.5551], ["Si", 0.6662, 0.1673, 0.5547], ["Si", 0.8324, 0.4991, 0.554], ["Si", 0.0001, 0.8346, 0.5547], ["Si", 0.0003, 0.3341, 0.5544], ["C", 0.1667, 0.5, 0.5408], ["C", 0.3333, 0.8333, 0.5408], ["C", 0.1667, 1.0, 0.5408], ["C", 0.3333, 0.3333, 0.5408], ["C", 0.5, 0.6667, 0.5408], ["C", 0.5, 0.1667, 0.5408], ["C", 0.6667, 0.5, 0.5408], ["C", 0.8333, 0.8333, 0.5408], ["C", 0.6667, 1.0, 0.5408], ["C", 0.8333, 0.3333, 0.5408], ["C", 0.0, 0.6667, 0.5408], ["C", 0.0, 0.1667, 0.5408], ["Si", 0.1667, 0.5, 0.4985], ["Si", 0.3333, 0.8333, 0.4985], ["Si", 0.1667, 1.0, 0.4985], ["Si", 0.3333, 0.3333, 0.4985], ["Si", 0.5, 0.6667, 0.4985], ["Si", 0.5, 0.1667, 0.4985], ["Si", 0.6667, 0.5, 0.4985], ["Si", 0.8333, 0.8333, 0.4985], ["Si", 0.6667, 1.0, 0.4985], ["Si", 0.8333, 0.3333, 0.4985], ["Si", 0.0, 0.6667, 0.4985], ["Si", 0.0, 0.1667, 0.4985], ["C", 0.1667, 0.6667, 0.4845], ["C", 0.3333, 0.0, 0.4845], ["C", 0.1667, 0.1667, 0.4845], ["C", 0.3333, 0.5, 0.4845], ["C", 0.5, 0.8333, 0.4845], ["C", 0.5, 0.3333, 0.4845], ["C", 0.6667, 0.6667, 0.4845], ["C", 0.8333, 0.0, 0.4845], ["C", 0.6667, 0.1667, 0.4845], ["C", 0.8333, 0.5, 0.4845], ["C", 0.0, 0.8333, 0.4845], ["C", 0.0, 0.3333, 0.4845], ["Si", 0.1667, 0.6667, 0.4424], ["Si", 0.3333, 0.0, 0.4424], ["Si", 0.1667, 0.1667, 0.4424], ["Si", 0.3333, 0.5, 0.4424], ["Si", 0.5, 0.8333, 0.4424], ["Si", 0.5, 0.3333, 0.4424], ["Si", 0.6667, 0.6667, 0.4424], ["Si", 0.8333, 0.0, 0.4424], ["Si", 0.6667, 0.1667, 0.4424], ["Si", 0.8333, 0.5, 0.4424], ["Si", 0.0, 0.8333, 0.4424], ["Si", 0.0, 0.3333, 0.4424], ["C", 1.0, 0.5, 0.4285], ["C", 0.1667, 0.8333, 0.4285], ["C", 0.0, 0.0, 0.4285], ["C", 0.1667, 0.3333, 0.4285], ["C", 0.3333, 0.6667, 0.4285], ["C", 0.3333, 0.1667, 0.4285], ["C", 0.5, 0.5, 0.4285], ["C", 0.6667, 0.8333, 0.4285], ["C", 0.5, 1.0, 0.4285], ["C", 0.6667, 0.3333, 0.4285], ["C", 0.8333, 0.6667, 0.4285], ["C", 0.8333, 0.1667, 0.4285], ["Si", 1.0, 0.5, 0.3863], ["Si", 0.1667, 0.8333, 0.3863], ["Si", 0.0, 0.0, 0.3863], ["Si", 0.1667, 0.3333, 0.3863], ["Si", 0.3333, 0.6667, 0.3863], ["Si", 0.3333, 0.1667, 0.3863], ["Si", 0.5, 0.5, 0.3863], ["Si", 0.6667, 0.8333, 0.3863], ["Si", 0.5, 1.0, 0.3863], ["Si", 0.6667, 0.3333, 0.3863], ["Si", 0.8333, 0.6667, 0.3863], ["Si", 0.8333, 0.1667, 0.3863], ["C", 0.1667, 0.6667, 0.3723], ["C", 0.3333, 0.0, 0.3723], ["C", 0.1667, 0.1667, 0.3723], ["C", 0.3333, 0.5, 0.3723], ["C", 0.5, 0.8333, 0.3723], ["C", 0.5, 0.3333, 0.3723], ["C", 0.6667, 0.6667, 0.3723], ["C", 0.8333, 0.0, 0.3723], ["C", 0.6667, 0.1667, 0.3723], ["C", 0.8333, 0.5, 0.3723], ["C", 0.0, 0.8333, 0.3723], ["C", 0.0, 0.3333, 0.3723], ["H", 0.1667, 0.6667, 0.3484], ["H", 0.3333, 0.0, 0.3484], ["H", 0.1667, 0.1667, 0.3484], ["H", 0.3333, 0.5, 0.3484], ["H", 0.5, 0.8333, 0.3484], ["H", 0.5, 0.3333, 0.3484], ["H", 0.6667, 0.6667, 0.3484], ["H", 0.8333, 0.0, 0.3484], ["H", 0.6667, 0.1667, 0.3484], ["H", 0.8333, 0.5, 0.3484], ["H", 0.0, 0.8333, 0.3484], ["H", 0.0, 0.3333, 0.3484], ["Si", 0.998, 0.5039, 0.9991], ["Si", 0.1639, 0.8383, 0.0011], ["Si", 0.002, 0.0106, 0.9993], ["Si", 0.1709, 0.3405, 0.0001], ["Si", 0.3309, 0.6727, 0.9997], ["Si", 0.3353, 0.1716, 0.9993], ["Si", 0.5022, 0.5105, 0.9991], ["Si", 0.6717, 0.8389, 0.0004], ["Si", 0.5009, 0.0036, 0.9993], ["Si", 0.6669, 0.3373, 0.0001], ["Si", 0.83, 0.6706, 0.0014], ["Si", 0.8297, 0.167, 0.9988], ["C", 0.1649, 0.6711, 0.0139], ["C", 0.3338, 0.0036, 0.0134], ["C", 0.1696, 0.1723, 0.0134], ["C", 0.3343, 0.5073, 0.0138], ["C", 0.5011, 0.8374, 0.0128], ["C", 0.4995, 0.34, 0.0131], ["C", 0.6659, 0.671, 0.0147], ["C", 0.8353, 0.005, 0.0144], ["C", 0.6654, 0.169, 0.0139], ["C", 0.8329, 0.5035, 0.0143], ["C", 0.9989, 0.8405, 0.014], ["C", 0.9998, 0.3365, 0.0122], ["Si", 0.1662, 0.6671, 0.0561], ["Si", 0.3337, 0.0008, 0.056], ["Si", 0.1672, 0.1675, 0.056], ["Si", 0.3336, 0.5013, 0.056], ["Si", 0.5003, 0.8343, 0.0558], ["Si", 0.4997, 0.3347, 0.0557], ["Si", 0.6662, 0.667, 0.0565], ["Si", 0.8339, 0.0008, 0.0562], ["Si", 0.6664, 0.1667, 0.0559], ["Si", 0.8332, 0.5002, 0.0562], ["Si", 0.9997, 0.8349, 0.0562], ["Si", 0.9997, 0.3338, 0.0554], ["C", 0.1667, 0.5, 0.07], ["C", 0.3333, 0.8333, 0.07], ["C", 0.1667, 1.0, 0.07], ["C", 0.3333, 0.3333, 0.07], ["C", 0.5, 0.6667, 0.07], ["C", 0.5, 0.1667, 0.07], ["C", 0.6667, 0.5, 0.07], ["C", 0.8333, 0.8333, 0.07], ["C", 0.6667, 1.0, 0.07], ["C", 0.8333, 0.3333, 0.07], ["C", 0.0, 0.6667, 0.07], ["C", 0.0, 0.1667, 0.07], ["Si", 0.1667, 0.5, 0.1122], ["Si", 0.3333, 0.8333, 0.1122], ["Si", 0.1667, 1.0, 0.1122], ["Si", 0.3333, 0.3333, 0.1122], ["Si", 0.5, 0.6667, 0.1122], ["Si", 0.5, 0.1667, 0.1122], ["Si", 0.6667, 0.5, 0.1122], ["Si", 0.8333, 0.8333, 0.1122], ["Si", 0.6667, 1.0, 0.1122], ["Si", 0.8333, 0.3333, 0.1122], ["Si", 0.0, 0.6667, 0.1122], ["Si", 0.0, 0.1667, 0.1122], ["C", 0.1667, 0.6667, 0.1263], ["C", 0.3333, 0.0, 0.1263], ["C", 0.1667, 0.1667, 0.1263], ["C", 0.3333, 0.5, 0.1263], ["C", 0.5, 0.8333, 0.1263], ["C", 0.5, 0.3333, 0.1263], ["C", 0.6667, 0.6667, 0.1263], ["C", 0.8333, 0.0, 0.1263], ["C", 0.6667, 0.1667, 0.1263], ["C", 0.8333, 0.5, 0.1263], ["C", 0.0, 0.8333, 0.1263], ["C", 0.0, 0.3333, 0.1263], ["Si", 0.1667, 0.6667, 0.1684], ["Si", 0.3333, 0.0, 0.1684], ["Si", 0.1667, 0.1667, 0.1684], ["Si", 0.3333, 0.5, 0.1684], ["Si", 0.5, 0.8333, 0.1684], ["Si", 0.5, 0.3333, 0.1684], ["Si", 0.6667, 0.6667, 0.1684], ["Si", 0.8333, 0.0, 0.1684], ["Si", 0.6667, 0.1667, 0.1684], ["Si", 0.8333, 0.5, 0.1684], ["Si", 0.0, 0.8333, 0.1684], ["Si", 0.0, 0.3333, 0.1684], ["C", 1.0, 0.5, 0.1823], ["C", 0.1667, 0.8333, 0.1823], ["C", 0.0, 0.0, 0.1823], ["C", 0.1667, 0.3333, 0.1823], ["C", 0.3333, 0.6667, 0.1823], ["C", 0.3333, 0.1667, 0.1823], ["C", 0.5, 0.5, 0.1823], ["C", 0.6667, 0.8333, 0.1823], ["C", 0.5, 1.0, 0.1823], ["C", 0.6667, 0.3333, 0.1823], ["C", 0.8333, 0.6667, 0.1823], ["C", 0.8333, 0.1667, 0.1823], ["Si", 1.0, 0.5, 0.2245], ["Si", 0.1667, 0.8333, 0.2245], ["Si", 0.0, 0.0, 0.2245], ["Si", 0.1667, 0.3333, 0.2245], ["Si", 0.3333, 0.6667, 0.2245], ["Si", 0.3333, 0.1667, 0.2245], ["Si", 0.5, 0.5, 0.2245], ["Si", 0.6667, 0.8333, 0.2245], ["Si", 0.5, 1.0, 0.2245], ["Si", 0.6667, 0.3333, 0.2245], ["Si", 0.8333, 0.6667, 0.2245], ["Si", 0.8333, 0.1667, 0.2245], ["C", 0.1667, 0.6667, 0.2385], ["C", 0.3333, 0.0, 0.2385], ["C", 0.1667, 0.1667, 0.2385], ["C", 0.3333, 0.5, 0.2385], ["C", 0.5, 0.8333, 0.2385], ["C", 0.5, 0.3333, 0.2385], ["C", 0.6667, 0.6667, 0.2385], ["C", 0.8333, 0.0, 0.2385], ["C", 0.6667, 0.1667, 0.2385], ["C", 0.8333, 0.5, 0.2385], ["C", 0.0, 0.8333, 0.2385], ["C", 0.0, 0.3333, 0.2385], ["H", 0.1667, 0.6667, 0.2624], ["H", 0.3333, 0.0, 0.2624], ["H", 0.1667, 0.1667, 0.2624], ["H", 0.3333, 0.5, 0.2624], ["H", 0.5, 0.8333, 0.2624], ["H", 0.5, 0.3333, 0.2624], ["H", 0.6667, 0.6667, 0.2624], ["H", 0.8333, 0.0, 0.2624], ["H", 0.6667, 0.1667, 0.2624], ["H", 0.8333, 0.5, 0.2624], ["H", 0.0, 0.8333, 0.2624], ["H", 0.0, 0.3333, 0.2624], ["O", 0.2427, 0.9884, 0.857], ["Lu", 0.6432, 0.9637, 0.7967], ["Al", 0.9366, 0.505, 0.8502], ["Al", 0.9883, 0.2216, 0.8786], ["O", 0.0115, 0.7519, 0.9154], ["O", 0.1752, 0.8287, 0.6458], ["O", 0.5789, 0.9917, 0.8435], ["O", 0.949, 0.3463, 0.8597], ["Lu", 0.8062, 0.0336, 0.6751], ["Al", 0.1759, 0.9102, 0.9278], ["O", 0.2836, 0.1978, 0.7034], ["O", 0.0316, 0.0169, 0.7596], ["O", 0.5517, 0.3962, 0.7023], ["O", 0.6294, 0.9, 0.7042], ["O", 0.6363, 0.4027, 0.7707], ["Al", 0.8067, 0.8328, 0.8416], ["O", 0.995, 0.522, 0.9629], ["O", 0.0704, 0.8981, 0.8047], ["Lu", 0.9347, 0.37, 0.7837], ["O", 0.3857, 0.4343, 0.753], ["Al", 0.1239, 0.0361, 0.8742], ["O", 0.9492, 0.8735, 0.8677], ["Al", 0.1635, 0.8442, 0.8302], ["O", 0.1715, 0.0623, 0.9129], ["O", 0.4738, 0.6933, 0.921], ["O", 0.843, 0.2102, 0.6472], ["Lu", 0.9795, 0.7145, 0.6745], ["O", 0.9934, 0.1169, 0.7023], ["O", 0.8129, 0.9102, 0.807], ["O", 0.9893, 0.5038, 0.6463], ["O", 0.8272, 0.0723, 0.8647], ["O", 0.7327, 0.6679, 0.6963], ["O", 0.9389, 0.5043, 0.7462], ["Al", 0.2146, 0.8907, 0.7165], ["O", 0.0878, 0.3285, 0.7514], ["Lu", 0.5589, 0.698, 0.6839], ["O", 0.169, 0.3452, 0.647], ["Al", 0.9147, 0.8665, 0.7832], ["Al", 0.987, 0.1433, 0.7413], ["O", 0.5041, 0.4128, 0.869], ["Al", 0.8525, 0.0297, 0.9412], ["O", 0.7553, 0.6493, 0.8361], ["Al", 0.2051, 0.4811, 0.6723], ["O", 0.3228, 0.6721, 0.6513], ["O", 0.6505, 0.2535, 0.8603], ["O", 0.8072, 0.0939, 0.7511], ["Al", 0.6529, 0.0435, 0.7283], ["O", 0.0016, 0.0153, 0.6493], ["Al", 0.4594, 0.3628, 0.781], ["O", 0.8147, 0.686, 0.7725], ["O", 0.8165, 0.1448, 0.9632], ["O", 0.3272, 0.6732, 0.9626], ["Al", 0.9736, 0.6618, 0.9499], ["O", 0.0501, 0.4293, 0.6948], ["O", 0.6911, 0.8463, 0.964], ["Al", 0.3514, 0.527, 0.9425], ["Al", 0.5539, 0.5744, 0.846], ["Al", 0.7495, 0.176, 0.8457], ["O", 0.718, 0.187, 0.6984], ["Al", 0.3276, 0.8433, 0.6659], ["O", 0.3656, 0.5331, 0.8539], ["Al", 0.3252, 0.3813, 0.8761], ["O", 0.3201, 0.1533, 0.6479], ["O", 0.3406, 0.1639, 0.9621], ["O", 0.3181, 0.8934, 0.9148], ["O", 0.448, 0.7415, 0.7914], ["O", 0.3771, 0.9638, 0.6969], ["Al", 0.7322, 0.5431, 0.8019], ["Al", 0.35, 0.8188, 0.77], ["Al", 0.1233, 0.0862, 0.6827], ["O", 0.5266, 0.2306, 0.9095], ["O", 0.7875, 0.1878, 0.8078], ["Al", 0.6737, 0.9193, 0.8826], ["O", 0.2915, 0.8423, 0.8065], ["Lu", 0.758, 0.533, 0.7347], ["O", 0.5292, 0.5198, 0.6485], ["O", 0.6549, 0.323, 0.9643], ["O", 0.698, 0.6163, 0.9087], ["Al", 0.5079, 0.1818, 0.9466], ["O", 0.162, 0.4777, 0.7993], ["O", 0.812, 0.6463, 0.6436], ["O", 0.4821, 0.9879, 0.6465], ["O", 0.8606, 0.4857, 0.8137], ["O", 0.5058, 0.5396, 0.9624], ["O", 0.6345, 0.772, 0.8581], ["Lu", 0.4826, 0.1815, 0.6802], ["O", 0.5192, 0.9706, 0.7566], ["Al", 0.8682, 0.358, 0.6757], ["O", 0.2333, 0.9026, 0.7543], ["Al", 0.1571, 0.2082, 0.935], ["O", 0.8313, 0.5213, 0.8789], ["Al", 0.0929, 0.5574, 0.7246], ["O", 0.5341, 0.4919, 0.8097], ["O", 0.0105, 0.0398, 0.9621], ["Al", 0.1934, 0.0199, 0.776], ["Lu", 0.4618, 0.0488, 0.8769], ["O", 0.7703, 0.8919, 0.9131], ["O", 0.8297, 0.6723, 0.9651], ["O", 0.6553, 0.3406, 0.648], ["O", 0.105, 0.6708, 0.8468], ["Al", 0.8639, 0.6972, 0.8904], ["Al", 0.4419, 0.846, 0.9322], ["O", 0.9918, 0.1776, 0.9165], ["Al", 0.6396, 0.3809, 0.8848], ["O", 0.155, 0.7135, 0.7006], ["Al", 0.25, 0.4817, 0.7652], ["O", 0.1982, 0.3527, 0.9634], ["O", 0.0859, 0.9163, 0.6979], ["O", 0.8275, 0.4931, 0.69], ["O", 0.4922, 0.0047, 0.9616], ["O", 0.671, 0.8418, 0.6468], ["O", 0.3282, 0.1865, 0.7849], ["O", 0.5725, 0.9684, 0.905], ["O", 0.1507, 0.2156, 0.866], ["O", 0.2887, 0.3817, 0.9142], ["Al", 0.3812, 0.3781, 0.7145], ["O", 0.1401, 0.8281, 0.9641], ["Al", 0.6494, 0.7154, 0.933], ["Al", 0.6764, 0.5072, 0.6703], ["Lu", 0.294, 0.6495, 0.8269], ["O", 0.348, 0.5079, 0.6964], ["O", 0.2519, 0.6369, 0.7478]]}, "structure_after_r2scan": {"lattice_angstrom": [[9.228, 5.328, 0.0], [-9.228, 5.328, 0.0], [0.0, 0.0, 44.867]], "sites_fractional": [["Si", 0.9979, 0.4979, 0.6105], ["Si", 0.1694, 0.8317, 0.6094], ["Si", 0.0022, 0.0018, 0.6129], ["Si", 0.1676, 0.3322, 0.6108], ["Si", 0.3322, 0.6633, 0.6111], ["Si", 0.331, 0.1625, 0.6113], ["Si", 0.5052, 0.5, 0.6121], ["Si", 0.6678, 0.8319, 0.6108], ["Si", 0.4992, 0.9977, 0.6097], ["Si", 0.6626, 0.331, 0.6107], ["Si", 0.8289, 0.6609, 0.6088], ["Si", 0.8368, 0.1751, 0.6107], ["C", 0.1669, 0.6638, 0.5967], ["C", 0.3335, 0.9985, 0.5959], ["C", 0.1661, 0.1652, 0.5973], ["C", 0.3367, 0.5001, 0.5982], ["C", 0.499, 0.83, 0.5973], ["C", 0.4976, 0.3315, 0.5971], ["C", 0.6662, 0.6667, 0.596], ["C", 0.8349, 0.003, 0.5985], ["C", 0.6659, 0.166, 0.5972], ["C", 0.831, 0.4954, 0.5959], ["C", 0.0001, 0.8326, 0.5981], ["C", 0.0028, 0.335, 0.5962], ["Si", 0.1669, 0.6657, 0.5545], ["Si", 0.3333, 1.0, 0.5544], ["Si", 0.1662, 0.1661, 0.5551], ["Si", 0.3344, 0.5004, 0.5552], ["Si", 0.4992, 0.832, 0.5548], ["Si", 0.4994, 0.3332, 0.555], ["Si", 0.666, 0.6663, 0.5544], ["Si", 0.8341, 0.0009, 0.5554], ["Si", 0.6664, 0.1668, 0.5548], ["Si", 0.8325, 0.4985, 0.5544], ["Si", 0.0002, 0.8338, 0.5551], ["Si", 0.0004, 0.3335, 0.5545], ["C", 0.1667, 0.5, 0.5408], ["C", 0.3333, 0.8333, 0.5408], ["C", 0.1667, 1.0, 0.5408], ["C", 0.3333, 0.3333, 0.5408], ["C", 0.5, 0.6667, 0.5408], ["C", 0.5, 0.1667, 0.5408], ["C", 0.6667, 0.5, 0.5408], ["C", 0.8333, 0.8333, 0.5408], ["C", 0.6667, 1.0, 0.5408], ["C", 0.8333, 0.3333, 0.5408], ["C", 0.0, 0.6667, 0.5408], ["C", 0.0, 0.1667, 0.5408], ["Si", 0.1667, 0.5, 0.4985], ["Si", 0.3333, 0.8333, 0.4985], ["Si", 0.1667, 1.0, 0.4985], ["Si", 0.3333, 0.3333, 0.4985], ["Si", 0.5, 0.6667, 0.4985], ["Si", 0.5, 0.1667, 0.4985], ["Si", 0.6667, 0.5, 0.4985], ["Si", 0.8333, 0.8333, 0.4985], ["Si", 0.6667, 1.0, 0.4985], ["Si", 0.8333, 0.3333, 0.4985], ["Si", 0.0, 0.6667, 0.4985], ["Si", 0.0, 0.1667, 0.4985], ["C", 0.1667, 0.6667, 0.4845], ["C", 0.3333, 0.0, 0.4845], ["C", 0.1667, 0.1667, 0.4845], ["C", 0.3333, 0.5, 0.4845], ["C", 0.5, 0.8333, 0.4845], ["C", 0.5, 0.3333, 0.4845], ["C", 0.6667, 0.6667, 0.4845], ["C", 0.8333, 0.0, 0.4845], ["C", 0.6667, 0.1667, 0.4845], ["C", 0.8333, 0.5, 0.4845], ["C", 0.0, 0.8333, 0.4845], ["C", 0.0, 0.3333, 0.4845], ["Si", 0.1667, 0.6667, 0.4424], ["Si", 0.3333, 0.0, 0.4424], ["Si", 0.1667, 0.1667, 0.4424], ["Si", 0.3333, 0.5, 0.4424], ["Si", 0.5, 0.8333, 0.4424], ["Si", 0.5, 0.3333, 0.4424], ["Si", 0.6667, 0.6667, 0.4424], ["Si", 0.8333, 0.0, 0.4424], ["Si", 0.6667, 0.1667, 0.4424], ["Si", 0.8333, 0.5, 0.4424], ["Si", 0.0, 0.8333, 0.4424], ["Si", 0.0, 0.3333, 0.4424], ["C", 1.0, 0.5, 0.4285], ["C", 0.1667, 0.8333, 0.4285], ["C", 0.0, 0.0, 0.4285], ["C", 0.1667, 0.3333, 0.4285], ["C", 0.3333, 0.6667, 0.4285], ["C", 0.3333, 0.1667, 0.4285], ["C", 0.5, 0.5, 0.4285], ["C", 0.6667, 0.8333, 0.4285], ["C", 0.5, 1.0, 0.4285], ["C", 0.6667, 0.3333, 0.4285], ["C", 0.8333, 0.6667, 0.4285], ["C", 0.8333, 0.1667, 0.4285], ["Si", 1.0, 0.5, 0.3863], ["Si", 0.1667, 0.8333, 0.3863], ["Si", 0.0, 0.0, 0.3863], ["Si", 0.1667, 0.3333, 0.3863], ["Si", 0.3333, 0.6667, 0.3863], ["Si", 0.3333, 0.1667, 0.3863], ["Si", 0.5, 0.5, 0.3863], ["Si", 0.6667, 0.8333, 0.3863], ["Si", 0.5, 1.0, 0.3863], ["Si", 0.6667, 0.3333, 0.3863], ["Si", 0.8333, 0.6667, 0.3863], ["Si", 0.8333, 0.1667, 0.3863], ["C", 0.1667, 0.6667, 0.3723], ["C", 0.3333, 0.0, 0.3723], ["C", 0.1667, 0.1667, 0.3723], ["C", 0.3333, 0.5, 0.3723], ["C", 0.5, 0.8333, 0.3723], ["C", 0.5, 0.3333, 0.3723], ["C", 0.6667, 0.6667, 0.3723], ["C", 0.8333, 0.0, 0.3723], ["C", 0.6667, 0.1667, 0.3723], ["C", 0.8333, 0.5, 0.3723], ["C", 0.0, 0.8333, 0.3723], ["C", 0.0, 0.3333, 0.3723], ["H", 0.1667, 0.6667, 0.3484], ["H", 0.3333, 0.0, 0.3484], ["H", 0.1667, 0.1667, 0.3484], ["H", 0.3333, 0.5, 0.3484], ["H", 0.5, 0.8333, 0.3484], ["H", 0.5, 0.3333, 0.3484], ["H", 0.6667, 0.6667, 0.3484], ["H", 0.8333, 0.0, 0.3484], ["H", 0.6667, 0.1667, 0.3484], ["H", 0.8333, 0.5, 0.3484], ["H", 0.0, 0.8333, 0.3484], ["H", 0.0, 0.3333, 0.3484], ["Si", 0.9969, 0.4986, 0.9995], ["Si", 0.163, 0.8323, 0.0006], ["Si", 0.0022, 0.0049, 0.0002], ["Si", 0.1711, 0.3362, 0.9999], ["Si", 0.3327, 0.6676, 0.9995], ["Si", 0.3331, 0.1684, 0.9997], ["Si", 0.503, 0.5044, 0.0002], ["Si", 0.6698, 0.8344, 0.0008], ["Si", 0.4997, 0.9998, 0.9993], ["Si", 0.6653, 0.3323, 0.0001], ["Si", 0.829, 0.6675, 0.0019], ["Si", 0.8303, 0.1617, 0.9983], ["C", 0.1659, 0.6666, 0.0136], ["C", 0.3321, 1.0, 0.0131], ["C", 0.1687, 0.1689, 0.014], ["C", 0.3346, 0.5029, 0.014], ["C", 0.5003, 0.8342, 0.0131], ["C", 0.4989, 0.335, 0.0137], ["C", 0.6656, 0.6676, 0.0153], ["C", 0.8349, 0.0004, 0.0146], ["C", 0.6663, 0.1655, 0.0137], ["C", 0.8315, 0.4998, 0.0142], ["C", 0.9991, 0.8357, 0.0142], ["C", 0.9998, 0.3322, 0.0121], ["Si", 0.1666, 0.6664, 0.0558], ["Si", 0.3331, 1.0, 0.0558], ["Si", 0.1671, 0.1671, 0.0561], ["Si", 0.3335, 0.5006, 0.056], ["Si", 0.5001, 0.8337, 0.0557], ["Si", 0.4995, 0.3337, 0.0559], ["Si", 0.6663, 0.6666, 0.0567], ["Si", 0.8337, 0.0001, 0.0561], ["Si", 0.6667, 0.1661, 0.0557], ["Si", 0.8327, 0.4995, 0.0561], ["Si", 0.9997, 0.834, 0.0562], ["Si", 0.9997, 0.3329, 0.0552], ["C", 0.1667, 0.5, 0.07], ["C", 0.3333, 0.8333, 0.07], ["C", 0.1667, 1.0, 0.07], ["C", 0.3333, 0.3333, 0.07], ["C", 0.5, 0.6667, 0.07], ["C", 0.5, 0.1667, 0.07], ["C", 0.6667, 0.5, 0.07], ["C", 0.8333, 0.8333, 0.07], ["C", 0.6667, 1.0, 0.07], ["C", 0.8333, 0.3333, 0.07], ["C", 0.0, 0.6667, 0.07], ["C", 0.0, 0.1667, 0.07], ["Si", 0.1667, 0.5, 0.1122], ["Si", 0.3333, 0.8333, 0.1122], ["Si", 0.1667, 1.0, 0.1122], ["Si", 0.3333, 0.3333, 0.1122], ["Si", 0.5, 0.6667, 0.1122], ["Si", 0.5, 0.1667, 0.1122], ["Si", 0.6667, 0.5, 0.1122], ["Si", 0.8333, 0.8333, 0.1122], ["Si", 0.6667, 1.0, 0.1122], ["Si", 0.8333, 0.3333, 0.1122], ["Si", 0.0, 0.6667, 0.1122], ["Si", 0.0, 0.1667, 0.1122], ["C", 0.1667, 0.6667, 0.1263], ["C", 0.3333, 0.0, 0.1263], ["C", 0.1667, 0.1667, 0.1263], ["C", 0.3333, 0.5, 0.1263], ["C", 0.5, 0.8333, 0.1263], ["C", 0.5, 0.3333, 0.1263], ["C", 0.6667, 0.6667, 0.1263], ["C", 0.8333, 0.0, 0.1263], ["C", 0.6667, 0.1667, 0.1263], ["C", 0.8333, 0.5, 0.1263], ["C", 0.0, 0.8333, 0.1263], ["C", 0.0, 0.3333, 0.1263], ["Si", 0.1667, 0.6667, 0.1684], ["Si", 0.3333, 0.0, 0.1684], ["Si", 0.1667, 0.1667, 0.1684], ["Si", 0.3333, 0.5, 0.1684], ["Si", 0.5, 0.8333, 0.1684], ["Si", 0.5, 0.3333, 0.1684], ["Si", 0.6667, 0.6667, 0.1684], ["Si", 0.8333, 0.0, 0.1684], ["Si", 0.6667, 0.1667, 0.1684], ["Si", 0.8333, 0.5, 0.1684], ["Si", 0.0, 0.8333, 0.1684], ["Si", 0.0, 0.3333, 0.1684], ["C", 1.0, 0.5, 0.1823], ["C", 0.1667, 0.8333, 0.1823], ["C", 0.0, 0.0, 0.1823], ["C", 0.1667, 0.3333, 0.1823], ["C", 0.3333, 0.6667, 0.1823], ["C", 0.3333, 0.1667, 0.1823], ["C", 0.5, 0.5, 0.1823], ["C", 0.6667, 0.8333, 0.1823], ["C", 0.5, 1.0, 0.1823], ["C", 0.6667, 0.3333, 0.1823], ["C", 0.8333, 0.6667, 0.1823], ["C", 0.8333, 0.1667, 0.1823], ["Si", 1.0, 0.5, 0.2245], ["Si", 0.1667, 0.8333, 0.2245], ["Si", 0.0, 0.0, 0.2245], ["Si", 0.1667, 0.3333, 0.2245], ["Si", 0.3333, 0.6667, 0.2245], ["Si", 0.3333, 0.1667, 0.2245], ["Si", 0.5, 0.5, 0.2245], ["Si", 0.6667, 0.8333, 0.2245], ["Si", 0.5, 1.0, 0.2245], ["Si", 0.6667, 0.3333, 0.2245], ["Si", 0.8333, 0.6667, 0.2245], ["Si", 0.8333, 0.1667, 0.2245], ["C", 0.1667, 0.6667, 0.2385], ["C", 0.3333, 0.0, 0.2385], ["C", 0.1667, 0.1667, 0.2385], ["C", 0.3333, 0.5, 0.2385], ["C", 0.5, 0.8333, 0.2385], ["C", 0.5, 0.3333, 0.2385], ["C", 0.6667, 0.6667, 0.2385], ["C", 0.8333, 0.0, 0.2385], ["C", 0.6667, 0.1667, 0.2385], ["C", 0.8333, 0.5, 0.2385], ["C", 0.0, 0.8333, 0.2385], ["C", 0.0, 0.3333, 0.2385], ["H", 0.1667, 0.6667, 0.2624], ["H", 0.3333, 0.0, 0.2624], ["H", 0.1667, 0.1667, 0.2624], ["H", 0.3333, 0.5, 0.2624], ["H", 0.5, 0.8333, 0.2624], ["H", 0.5, 0.3333, 0.2624], ["H", 0.6667, 0.6667, 0.2624], ["H", 0.8333, 0.0, 0.2624], ["H", 0.6667, 0.1667, 0.2624], ["H", 0.8333, 0.5, 0.2624], ["H", 0.0, 0.8333, 0.2624], ["H", 0.0, 0.3333, 0.2624], ["O", 0.2436, 0.9536, 0.858], ["Lu", 0.6432, 0.9329, 0.7969], ["Al", 0.937, 0.4714, 0.8508], ["Al", 0.9958, 0.1941, 0.879], ["O", 0.0136, 0.7213, 0.9145], ["O", 0.1806, 0.8205, 0.6461], ["O", 0.5807, 0.9588, 0.8437], ["O", 0.9536, 0.3159, 0.8603], ["Lu", 0.8042, 0.0213, 0.6753], ["Al", 0.18, 0.8752, 0.9261], ["O", 0.2786, 0.1775, 0.7032], ["O", 0.0322, 0.9883, 0.7607], ["O", 0.5484, 0.3731, 0.7023], ["O", 0.6315, 0.8819, 0.7046], ["O", 0.6356, 0.372, 0.7708], ["Al", 0.8102, 0.8044, 0.842], ["O", 0.9881, 0.5101, 0.9634], ["O", 0.0704, 0.8675, 0.8056], ["Lu", 0.934, 0.3376, 0.7846], ["O", 0.3837, 0.4047, 0.7537], ["Al", 0.1278, 0.0062, 0.875], ["O", 0.9526, 0.8442, 0.868], ["Al", 0.1624, 0.8114, 0.8309], ["O", 0.1757, 0.0307, 0.9137], ["O", 0.4834, 0.6691, 0.9211], ["O", 0.8439, 0.2013, 0.6474], ["Lu", 0.984, 0.6909, 0.6741], ["O", 0.985, 0.0878, 0.704], ["O", 0.8123, 0.8786, 0.8073], ["O", 0.9938, 0.4979, 0.6469], ["O", 0.8323, 0.0419, 0.8663], ["O", 0.7263, 0.6436, 0.6978], ["O", 0.9341, 0.4721, 0.747], ["Al", 0.2133, 0.8664, 0.7171], ["O", 0.0863, 0.2979, 0.7524], ["Lu", 0.5609, 0.681, 0.6841], ["O", 0.1711, 0.3389, 0.6468], ["Al", 0.9157, 0.8361, 0.7838], ["Al", 0.9842, 0.1127, 0.7429], ["O", 0.5124, 0.3859, 0.8695], ["Al", 0.8603, 0.0191, 0.9416], ["O", 0.7599, 0.6211, 0.8365], ["Al", 0.2084, 0.4703, 0.6728], ["O", 0.3259, 0.664, 0.6513], ["O", 0.6558, 0.2183, 0.8619], ["O", 0.8051, 0.0641, 0.753], ["Al", 0.6542, 0.0208, 0.7295], ["O", 0.0026, 0.0077, 0.6499], ["Al", 0.4596, 0.3329, 0.7817], ["O", 0.8162, 0.6556, 0.7731], ["O", 0.8204, 0.1348, 0.9629], ["O", 0.3372, 0.6648, 0.9624], ["Al", 0.9633, 0.646, 0.9499], ["O", 0.0511, 0.4088, 0.6952], ["O", 0.6845, 0.8351, 0.9645], ["Al", 0.3586, 0.5056, 0.9422], ["Al", 0.5593, 0.546, 0.8466], ["Al", 0.7529, 0.1407, 0.8468], ["O", 0.7246, 0.1673, 0.6997], ["Al", 0.3367, 0.8367, 0.6646], ["O", 0.3709, 0.5031, 0.8548], ["Al", 0.3329, 0.3516, 0.8769], ["O", 0.3243, 0.1457, 0.6472], ["O", 0.3351, 0.1645, 0.9621], ["O", 0.321, 0.8545, 0.9142], ["O", 0.4472, 0.7101, 0.7919], ["O", 0.3746, 0.9448, 0.6968], ["Al", 0.7333, 0.5117, 0.8024], ["Al", 0.3486, 0.7877, 0.7707], ["Al", 0.1147, 0.0611, 0.6843], ["O", 0.522, 0.1995, 0.9093], ["O", 0.7912, 0.1554, 0.809], ["Al", 0.6832, 0.8877, 0.8852], ["O", 0.2895, 0.8098, 0.807], ["Lu", 0.756, 0.5059, 0.7352], ["O", 0.5301, 0.5095, 0.6486], ["O", 0.6477, 0.3154, 0.9644], ["O", 0.7075, 0.5946, 0.9107], ["Al", 0.5023, 0.1709, 0.9471], ["O", 0.1627, 0.4468, 0.8006], ["O", 0.8128, 0.638, 0.6445], ["O", 0.4869, 0.9851, 0.6463], ["O", 0.8588, 0.4517, 0.8144], ["O", 0.5122, 0.5269, 0.9635], ["O", 0.6412, 0.7425, 0.8598], ["Lu", 0.4775, 0.1641, 0.6794], ["O", 0.5174, 0.9405, 0.7571], ["Al", 0.8715, 0.3409, 0.6767], ["O", 0.2331, 0.8753, 0.7549], ["Al", 0.1706, 0.1843, 0.9371], ["O", 0.8305, 0.4886, 0.8791], ["Al", 0.0903, 0.5313, 0.726], ["O", 0.5374, 0.462, 0.8103], ["O", 0.0143, 0.0295, 0.9633], ["Al", 0.1941, 0.9909, 0.7772], ["Lu", 0.4658, 0.0138, 0.8772], ["O", 0.7841, 0.8709, 0.9155], ["O", 0.8258, 0.6697, 0.9651], ["O", 0.6517, 0.3292, 0.6478], ["O", 0.1042, 0.6382, 0.8475], ["Al", 0.8645, 0.666, 0.8899], ["Al", 0.4493, 0.8184, 0.9328], ["O", 0.0047, 0.1589, 0.9171], ["Al", 0.642, 0.3459, 0.8849], ["O", 0.1498, 0.6878, 0.7028], ["Al", 0.2485, 0.4515, 0.7662], ["O", 0.2029, 0.3436, 0.9634], ["O", 0.0848, 0.8928, 0.6982], ["O", 0.8262, 0.4725, 0.6901], ["O", 0.4875, 0.9995, 0.9619], ["O", 0.6691, 0.8315, 0.6471], ["O", 0.3294, 0.1566, 0.7864], ["O", 0.5822, 0.9431, 0.9062], ["O", 0.1579, 0.1863, 0.8667], ["O", 0.3011, 0.355, 0.9152], ["Al", 0.3791, 0.3576, 0.7146], ["O", 0.135, 0.8143, 0.9637], ["Al", 0.6619, 0.6939, 0.9359], ["Al", 0.675, 0.4906, 0.6706], ["Lu", 0.2965, 0.6196, 0.8281], ["O", 0.3491, 0.4914, 0.697], ["O", 0.2484, 0.6062, 0.7491]]}, "definitions": "The barrier for holes is the channel's valence edge less the insulator's, and that for electrons is the insulator's conduction edge less the channel's. By our own rule, the glass's valence edge passes over one filled level for every 20 anions, which in oxides usually puts it 0.2 to 0.7 eV under the highest, and with nitrogen can put it further. Its conduction edge passes over up to as many empty levels that are spread over fewer than ten atoms.", "run_times": ["r²SCAN and HSE06 on the channel's crystal (8 atoms): 8 s on 16 vCPUs (Intel Xeon).", "melt, quench and vibrations of the glass with PET-MAD, 6 runs (115 atoms): 2,633 to 2,758 s each on 4 vCPUs (AMD EPYC).", "r²SCAN relaxation of the glass in the DFT code, 6 runs (115 atoms): 88 to 269 s each on 16 vCPUs (AMD EPYC).", "levels of the glass in the DFT code, once with HSE06 and twice with dielectric-dependent PBE0, 6 runs (115 atoms): 212 to 676 s each on 16 vCPUs (AMD EPYC, Intel Xeon).", "melt and quench of the insulator on the channel with PET-MAD, 10 runs (290 atoms): 1,516 to 2,910 s each on 16 vCPUs (AMD EPYC).", "r²SCAN relaxation of the stack in the DFT code, 10 runs (386 atoms): 184 to 541 s each on 16 vCPUs (Intel Xeon)."]}